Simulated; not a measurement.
{"formula": "MgBeSn2P4", "space_group": "I-4", "property": "Seebeck coefficient against doping and temperature", "of": {"carriers": "electrons"}, "method": {"name": "Boltzmann equation at a constant relaxation time, on HSE06's bands with spin–orbit coupling, as our own script fitted them to its levels and r²SCAN's", "program": "The DFT code and BoltzTraP2 26.3.1", "known_error": "In our only tests with gaps over 1 eV in r²SCAN, on three oxides and TiCoSb, whose gaps reach 2.2 eV, it fell short of all 14 measured coefficients, typically by a third."}, "notes": ["BoltzTraP2 interpolated the bands from 389 k-points that symmetry leaves distinct, and misses further points near the edges by about 2 meV.", "Each mass is that of one parabolic band with as many electrons and the same conductivity or Seebeck coefficient.", "The values without an axis are for grains of all orientations side by side.", "While one sign of carrier conducts, the coefficient depends on how the relaxation time changes with energy, and not on its length. The second set of values has scattering in proportion to the density of states, which in doped crystals missed measurements by more, nearly always falling short, and sometimes had the wrong sign.", "Doping only moves the Fermi level in the static crystal's bands, which is crude at 10²¹ per cm³. Phonon drag and polarons are left out, and whether the crystal can be so doped or so heated isn't calculated.", "The remaining notes are on the crystal's structure and ground state.", "The gap in r²SCAN is typically 20 to 30% too narrow, by our tests."], "caution": "Some of these results are doubtful; see the notes after them.", "values": {"net_doping_per_cm3": [1e+18, 1e+19, 1e+20, 1e+21], "seebeck_coefficient_microvolt_per_K": {"300 K": [-421, -237, -122, -56], "600 K": [-585, -391, -224, -106], "900 K": [-680, -483, -297, -144]}, "seebeck_coefficient_with_scattering_by_density_of_states_microvolt_per_K": {"300 K": [-336, -150, -15, -21], "600 K": [-452, -257, -90, -41], "900 K": [-538, -341, -160, -65]}, "seebeck_coefficient_by_axis_microvolt_per_K": {"a": {"300 K": [-424, -240, -125, -58], "600 K": [-590, -396, -228, -108], "900 K": [-685, -488, -301, -146]}, "c": {"300 K": [-409, -223, -107, -42], "600 K": [-559, -365, -199, -92], "900 K": [-654, -457, -273, -134]}}, "conductivity_over_relaxation_time_1e18_per_ohm_m_s": {"300 K": [0.094, 0.92, 7.6, 50], "600 K": [0.072, 0.71, 6.4, 49], "900 K": [0.059, 0.59, 5.6, 47]}, "conductivity_over_relaxation_time_by_axis_1e18_per_ohm_m_s": {"a": {"300 K": [0.11, 1.1, 9.5, 66], "600 K": [0.09, 0.89, 8.2, 65], "900 K": [0.076, 0.76, 7.3, 63]}, "c": {"300 K": [0.054, 0.52, 3.7, 18], "600 K": [0.035, 0.35, 2.9, 18], "900 K": [0.026, 0.25, 2.3, 17]}}, "undoped_seebeck_coefficient_microvolt_per_K": {"900 K": -125}, "undoped_seebeck_coefficient_with_scattering_by_density_of_states_microvolt_per_K": {"900 K": -352}, "undoped_seebeck_coefficient_by_axis_microvolt_per_K": {"a": {"900 K": -264}, "c": {"900 K": 366}}, "undoped_conductivity_over_relaxation_time_1e18_per_ohm_m_s": {"900 K": 9.3e-05}, "undoped_conductivity_over_relaxation_time_by_axis_1e18_per_ohm_m_s": {"a": {"900 K": 0.00011}, "c": {"900 K": 6.2e-05}}, "undoped_carriers_of_each_sign_per_cm3": {"900 K": 890000000000000.0}, "fermi_level_above_the_conduction_band_bottom_eV": {"300 K": [-0.06, 0.01, 0.11, 0.28], "600 K": [-0.2, -0.07, 0.06, 0.26], "900 K": [-0.37, -0.19, -0.01, 0.23]}, "conductivity_mass_in_electron_masses": {"300 K": [0.3, 0.31, 0.37, 0.56], "600 K": [0.39, 0.4, 0.44, 0.57], "900 K": [0.48, 0.48, 0.5, 0.59]}, "seebeck_mass_in_electron_masses": {"300 K": [0.57, 0.61, 0.99, 1.9], "600 K": [1.0, 1.0, 1.3, 1.9], "900 K": [1.4, 1.4, 1.5, 1.9]}, "highest_power_factor_over_relaxation_time_1e10_W_per_m_K2_s": {"300 K": 16, "600 K": 56, "900 K": 99}, "doping_at_that_power_factor_per_cm3": {"300 K": 1e+21, "600 K": 1e+21, "900 K": 1e+21}, "seebeck_coefficient_at_that_power_factor_microvolt_per_K": {"300 K": -56, "600 K": -106, "900 K": -144}, "with_a_coefficient_of_at_least_100_microvolt_per_K": {"highest_power_factor_over_relaxation_time_1e10_W_per_m_K2_s": {"300 K": 14}, "doping_at_that_power_factor_per_cm3": {"300 K": 2e+20}, "seebeck_coefficient_at_that_power_factor_microvolt_per_K": {"300 K": -101}}, "gap_of_these_bands_eV": 1.85}, "structure": {"cell": {"a": 5.613, "c": 11.34}, "sites": [["Mg", "2a", 0, 0, 0], ["Be", "2c", 0, 0.5, 0.25], ["Sn", "2b", 0, 0, 0.5], ["Sn", "2d", 0, 0.5, 0.75], ["P", "8g", 0.2251, 0.2739, 0.1346]], "relaxed_in": "r²SCAN", "starting_structure": "a calculated one from the Open Quantum Materials Database"}, "ground_state": {"method": "r²SCAN", "program": "dft", "energy_above_hull_meV_per_atom": 30, "magnetic_order": "none"}, "notes_on_the_results": {"notes": ["The bands are r²SCAN's, corrected by a fit to HSE06's own levels at 56 k-points. Near the edges the fit misses a point that is left out of it by about 3 meV, on average.", "The bands have a gap of 1.85 eV, against a gap of 1.43 eV in r²SCAN with spin–orbit coupling.", "Within 0.3 eV of their bottom, the conduction bands have minima at the zone-boundary point k = (0.5, 0.5, 0) (2 valleys), at Γ (one valley, 0.06 eV higher), at Γ (one valley, 0.11 eV higher), at the zone-boundary point k = (0, 0, 1) (one valley, 0.14 eV higher) and further off at other points. Here k is in the reciprocal axes of the conventional cell. Valleys with a barrier of under 15 meV between them count as one.", "The undoped values hang on the gap, and the coefficient above all on the assumption that electrons and holes have the same relaxation time. At 900 K they hold only for a perfect crystal, since a real one's defects can outnumber so few carriers. At 900 K the coefficient can be tens of μV/K off, since the sums count no state over 18 kT from the Fermi level. At 300 and 600 K the gap is too wide for the sums to give them.", "The highest power factor is sought among the dopings of 10¹⁷ to 10²¹ per cm³ that give the coefficient the carriers' own sign, and leave the Fermi level within 0.5 eV of the gap. At 300, 600 and 900 K it is still rising at one of those limits. At 300 K its coefficient is under 100 μV/K in size, so the carriers' own conduction of heat would leave a poor thermoelectric."]}, "run_times": {"this_property": ["r²SCAN+SOC single point with band energies, 6 runs (8 atoms, 4×4×4 k-mesh): from 7 s (bands at 13 k-points) to 26 s (bands at 151 k-points) on 16 vCPUs (AMD EPYC), summing to 96 s.", "r²SCAN+SOC single point with band energies, 3 runs (8 atoms, 4×4×4 k-mesh): from 12 s (bands at 3 k-points) to 15 s (bands at 8 k-points) on 4 vCPUs (AMD EPYC), summing to 41 s.", "Gaussian-process model of a hybrid's correction to the bands, 3 runs: 2 to 3 s each on 4 vCPUs (AMD EPYC), summing to 8 s.", "HSE06+SOC single point with band energies, 2 runs (8 atoms, 32 k-points, light settings): 75 s (bands at 20 k-points) and 1.9 min (bands at 28 k-points) on 16 vCPUs (AMD EPYC).", "BoltzTraP2, band interpolation and Boltzmann transport (8 atoms, 16 bands, 389 irreducible k-points): 19 s on 4 vCPUs (AMD EPYC).", "BoltzTraP2, band interpolation and search for valleys (8 atoms, 16 bands, 389 irreducible k-points): 20 s on 4 vCPUs (AMD EPYC).", "Together these used 81 vCPU-minutes."]}}